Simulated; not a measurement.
{"material": "amorphous SiO₂/largely crystalline HfO₂ with an oxide layer of 75% Li and 25% Dy", "family": "dipole layers between amorphous silica and largely crystalline hafnia", "design": {"dopant": "Li", "codopant": "Dy", "share": 25}, "added_cations_1e14_per_cm2": {"Dy": 1.81, "Li": 5.44}, "method": "Learned potentials made this structure. NEP89 quenched the two films, and PET-MAD relaxed them, and then, with every mass set to 25 u, melted the middle of the stack at 5000 K, held it at 3200 K for 4.5 ps, cooled it to 1400 K in 9 ps and then to 100 K, and relaxed it. r²SCAN in our DFT code at 500 eV (PAW, Γ point, dipole correction) then relaxed it for up to 12 steps, towards 0.12 eV/Å. Atoms tagged 0 stayed where the potentials put them, and those tagged 2 moved as one body. The undoped stacks' and crystalline oxides' values were calculated beforehand in our DFT code, with the same PAW files. A threshold shift is the vacuum step of a blank, which is the same stack with a layer of HfO₂, less this stack's. The learned potential is poor for open 4f shells, so it melted Y in place of Dy, and only the DFT relaxation tells the two apart. There Dy is trivalent, with its 4f electrons held in the core, so their levels are left out of the gap.", "check_against_measurements": "This method missed its check: for six elements, differences between mean shifts were 0.32 V off, where 0.25 was allowed and predicting no change gives 0.44. That supports a large change's direction, and not its size. The other quantities are unchecked. Measured with Dy alone, in other stacks: about −0.25 V from a 1 nm cap, of which an unknown share reached the interface (Van Elshocht et al., Journal of Vacuum Science and Technology B 27, 209, 2009). No measured shift was compared for Li.", "limits": "There is no silicon channel, gate metal or fixed charge, and the layer was put at the interface by hand. The potentials have no explicit long-range electrostatics. PET-MAD's energies favour large dipoles more than r²SCAN's do, so it probably exaggerates differences between layers. The slab's free faces can set its gap. The melt's height is fixed by an assumed volume for each oxide, which the added thickness mostly repeats.", "note": "This is one small glass. Its step scatters from glass to glass by 0.6 to 1.2 V, depending on the layer, so only the mean of many is a prediction. A state's shares are as our DFT code divides it among the atoms, and another division would give other shares.", "caution": "Some of these results are doubtful; see the notes after them.", "zero_of_the_shifts": "The blank only adds HfO₂ to HfO₂, which should shift nothing, yet its vacuum step lies 0.26 ± 0.05 V from that of the stack with no layer, for an unknown cause. So the zero of these shifts is unsure by about that much, and those from the blank were mostly more negative than the measured ones.", "threshold_shift_of_all_cells_V": {"mean": -0.707, "standard_error": 0.075, "cells": 128, "mean_from_the_stack_with_no_layer": -0.443}, "r2SCAN": {"vacuum_step_hafnia_less_silica_eV": -2.291, "slab_gap_eV": 2.558, "highest_filled_state_shares": {"Si": 0.05, "O": 0.93, "Hf": 0.0, "Li": 0.02, "Dy": 0.0}, "lowest_empty_state_shares": {"Si": 0.0, "O": 0.39, "Hf": 0.61, "Li": 0.0, "Dy": 0.0}, "threshold_shift_V": 0.675, "largest_force_left_eV_per_angstrom": 0.117, "dopants": {"Dy": {"effective_coordination_number": 4.41, "oxygen_bond_angstrom": 2.195, "share_of_its_oxygens_on_Si": 0.3, "share_of_its_oxygens_on_Hf": 0.7}, "Li": {"effective_coordination_number": 2.99, "oxygen_bond_angstrom": 1.912, "share_of_its_oxygens_on_Si": 0.78, "share_of_its_oxygens_on_Hf": 0.33}}, "Si_O_Si_bridges": 43, "oxygens_on_one_Si": 10, "O_O_bonds": 0}, "structure_from_the_learned_potentials": {"cell_angstrom": [10.5, 10.5, 28.0], "elements": "Si O Si O O O O O O Si O O O O Si Si O Si O Si O O O O Si O Si Si O O Si O O Si Si Si O O O Si O Si O O O Si Si Si Si O O O O O O O O O O O Si Si O O Si O O Si O O O O Hf O O O O O O O O O O O Hf Hf Hf O Hf O O O O O Hf Hf O O Hf O Hf O O O Hf O O O O Hf Hf O O Hf O O O O Hf Hf O O Hf Hf O O Hf O O Hf O O O Hf Hf O O O Hf O Hf O Hf O Li Dy Li Dy O O Li Li O Li O O Li O", "tags": "11101010110010101110000110000110000010011010110111100110111000100001110011112122211211121222111221212222121122212221211121121112211112211221222211111111111111", "positions_angstrom": [[4.694, 9.794, 11.525], [10.46, 0.884, 10.289], [3.307, 8.854, 14.23], [9.895, 1.526, 6.203], [10.068, 4.175, 15.196], [2.95, 8.216, 5.48], [3.809, 9.135, 12.7], [3.954, 6.67, 8.905], [8.54, 0.828, 12.087], [9.876, 1.634, 11.605], [7.539, 0.433, 5.434], [5.524, 9.154, 5.405], [1.176, 7.362, 11.91], [8.316, 4.594, 7.846], [7.765, 9.944, 11.631], [4.426, 3.384, 8.728], [1.143, 4.266, 13.149], [7.108, 5.119, 8.838], [2.012, 2.399, 10.368], [0.412, 2.685, 6.745], [1.203, 8.597, 7.392], [1.874, 0.763, 8.37], [1.94, 2.366, 6.329], [7.386, 3.327, 12.631], [8.351, 4.148, 11.662], [10.326, 4.081, 6.18], [7.068, 9.426, 5.876], [8.041, 10.284, 8.475], [0.317, 2.795, 8.374], [4.986, 8.814, 10.233], [1.627, 2.717, 13.384], [9.375, 7.399, 7.426], [2.1, 6.208, 6.975], [9.219, 7.242, 5.808], [4.06, 9.236, 6.135], [2.875, 1.327, 7.18], [4.477, 9.506, 15.173], [3.12, 4.274, 8.4], [8.546, 5.795, 5.483], [10.338, 5.013, 13.828], [6.186, 10.109, 12.137], [1.636, 7.568, 6.202], [8.472, 8.734, 12.331], [5.764, 4.244, 8.375], [7.613, 4.763, 10.392], [3.421, 2.148, 11.115], [8.265, 1.59, 6.311], [3.903, 8.261, 9.121], [1.326, 7.52, 10.366], [4.506, 3.034, 10.321], [7.626, 9.929, 9.985], [0.289, 7.352, 5.276], [3.415, 0.221, 6.136], [9.18, 5.211, 12.665], [2.494, 8.575, 9.851], [9.588, 9.929, 8.139], [6.832, 6.641, 8.733], [3.942, 0.619, 11.033], [5.32, 1.738, 14.112], [7.849, 1.303, 7.89], [10.303, 8.498, 8.189], [2.657, 5.803, 8.449], [1.547, 6.093, 9.58], [7.112, 9.356, 7.508], [8.732, 4.411, 6.302], [4.313, 8.902, 7.686], [8.168, 8.371, 5.274], [0.996, 1.701, 9.341], [1.914, 2.308, 14.898], [10.435, 8.11, 9.741], [4.19, 2.051, 7.826], [7.878, 3.098, 5.809], [4.021, 6.077, 15.943], [8.996, 8.852, 15.659], [0.699, 5.742, 19.053], [9.501, 0.895, 16.832], [0.726, 4.251, 22.725], [0.315, 6.484, 14.236], [4.227, 4.252, 22.725], [0.726, 9.5, 22.726], [9.478, 1.842, 20.716], [6.627, 3.755, 18.404], [5.824, 0.915, 16.875], [7.727, 9.499, 22.725], [7.14, 2.246, 14.258], [7.621, 4.788, 17.125], [5.851, 7.156, 18.538], [4.228, 9.5, 22.725], [2.357, 6.905, 18.592], [5.978, 9.817, 20.906], [5.975, 1.844, 20.716], [9.478, 9.817, 20.905], [6.205, 8.942, 17.72], [9.223, 3.732, 17.894], [0.368, 4.586, 17.019], [2.476, 8.35, 22.296], [4.224, 7.06, 22.663], [4.052, 2.837, 17.924], [9.478, 3.1, 22.298], [9.474, 6.172, 16.94], [4.228, 5.685, 21.195], [7.729, 4.251, 22.726], [7.73, 7.058, 22.666], [4.228, 1.81, 22.672], [9.553, 7.323, 18.628], [2.477, 4.569, 20.907], [4.262, 0.454, 19.085], [3.805, 7.932, 17.498], [9.478, 4.564, 20.903], [5.978, 3.1, 22.299], [9.478, 8.349, 22.296], [7.744, 1.01, 18.903], [0.727, 7.058, 22.669], [4.229, 0.438, 21.2], [2.471, 7.096, 20.712], [4.216, 6.017, 19.097], [0.728, 1.809, 22.671], [2.817, 0.597, 16.882], [7.962, 10.126, 16.811], [4.455, 9.88, 17.173], [2.479, 1.847, 20.717], [3.369, 7.219, 14.438], [9.666, 1.825, 18.513], [2.477, 3.102, 22.3], [2.179, 5.759, 16.844], [8.721, 8.971, 18.323], [2.511, 1.673, 18.555], [5.978, 4.568, 20.907], [5.978, 7.093, 20.714], [5.86, 2.008, 18.593], [5.94, 6.136, 16.78], [0.749, 0.679, 19.132], [1.096, 2.926, 17.871], [7.728, 0.435, 21.198], [0.727, 5.687, 21.196], [0.886, 8.105, 17.918], [7.154, 3.6, 15.658], [7.727, 1.808, 22.668], [0.729, 0.437, 21.199], [7.568, 0.364, 14.832], [7.73, 5.684, 21.196], [9.48, 7.093, 20.714], [5.977, 8.35, 22.295], [2.478, 9.821, 20.908], [6.652, 8.214, 9.287], [3.992, 2.411, 15.626], [8.602, 9.534, 14.034], [0.387, 8.023, 15.7], [9.511, 3.124, 11.143], [1.849, 9.366, 14.69], [9.776, 7.373, 12.271], [5.808, 10.403, 14.166], [0.459, 1.699, 12.815], [2.017, 6.364, 13.159], [7.667, 6.24, 18.93], [4.107, 4.448, 15.083], [1.378, 0.631, 15.563], [3.067, 2.574, 12.625]]}, "structure_after_r2SCAN": {"cell_angstrom": [10.5, 10.5, 28.0], "elements": "Si O Si O O O O O O Si O O O O Si Si O Si O Si O O O O Si O Si Si O O Si O O Si Si Si O O O Si O Si O O O Si Si Si Si O O O O O O O O O O O Si Si O O Si O O Si O O O O Hf O O O O O O O O O O O Hf Hf Hf O Hf O O O O O Hf Hf O O Hf O Hf O O O Hf O O O O Hf Hf O O Hf O O O O Hf Hf O O Hf Hf O O Hf O O Hf O O O Hf Hf O O O Hf O Hf O Hf O Li Dy Li Dy O O Li Li O Li O O Li O", "tags": "11101010110010101110000110000110000010011010110111100110111000100001110011112122211211121222111221212222121122212221211121121112211112211221222211111111111111", "positions_angstrom": [[4.642, 9.795, 11.52], [10.441, 0.878, 10.28], [3.188, 8.832, 14.209], [9.895, 1.526, 6.203], [9.933, 4.132, 15.183], [2.95, 8.216, 5.48], [3.763, 9.131, 12.705], [3.954, 6.67, 8.905], [8.517, 0.786, 12.1], [9.84, 1.604, 11.6], [7.539, 0.433, 5.434], [5.524, 9.154, 5.405], [1.141, 7.346, 11.912], [8.316, 4.594, 7.846], [7.709, 9.927, 11.625], [4.426, 3.384, 8.728], [1.062, 4.256, 13.162], [7.103, 5.117, 8.836], [1.984, 2.408, 10.368], [0.412, 2.685, 6.745], [1.203, 8.597, 7.392], [1.874, 0.763, 8.37], [1.94, 2.366, 6.329], [7.337, 3.298, 12.667], [8.285, 4.109, 11.665], [10.326, 4.081, 6.18], [7.068, 9.426, 5.876], [8.041, 10.284, 8.475], [0.317, 2.795, 8.374], [4.954, 8.824, 10.233], [1.574, 2.714, 13.372], [9.375, 7.399, 7.426], [2.1, 6.208, 6.975], [9.219, 7.242, 5.808], [4.06, 9.236, 6.135], [2.875, 1.327, 7.18], [4.321, 9.496, 15.192], [3.12, 4.274, 8.4], [8.546, 5.795, 5.483], [10.238, 4.985, 13.827], [6.133, 10.125, 12.128], [1.636, 7.568, 6.202], [8.368, 8.689, 12.325], [5.764, 4.244, 8.375], [7.556, 4.718, 10.395], [3.388, 2.161, 11.115], [8.265, 1.59, 6.311], [3.882, 8.259, 9.115], [1.31, 7.504, 10.368], [4.49, 3.03, 10.327], [7.602, 9.928, 9.98], [0.289, 7.352, 5.276], [3.415, 0.221, 6.136], [9.101, 5.189, 12.656], [2.476, 8.562, 9.853], [9.588, 9.929, 8.139], [6.843, 6.641, 8.76], [3.884, 0.622, 11.05], [5.222, 1.73, 14.104], [7.849, 1.303, 7.89], [10.303, 8.498, 8.189], [2.657, 5.803, 8.449], [1.547, 6.081, 9.585], [7.112, 9.356, 7.508], [8.732, 4.411, 6.302], [4.313, 8.902, 7.686], [8.168, 8.371, 5.274], [0.985, 1.697, 9.337], [1.85, 2.291, 14.888], [10.427, 8.101, 9.74], [4.19, 2.051, 7.826], [7.878, 3.098, 5.809], [3.842, 6.073, 15.962], [8.885, 8.82, 15.706], [0.501, 5.721, 19.078], [9.262, 0.911, 16.868], [0.511, 4.249, 22.749], [0.214, 6.451, 14.256], [4.012, 4.249, 22.749], [0.512, 9.498, 22.75], [9.264, 1.84, 20.74], [6.449, 3.718, 18.428], [5.623, 0.9, 16.897], [7.512, 9.497, 22.749], [7.044, 2.19, 14.266], [7.419, 4.752, 17.136], [5.655, 7.137, 18.563], [4.014, 9.497, 22.749], [2.152, 6.878, 18.612], [5.763, 9.815, 20.93], [5.761, 1.842, 20.74], [9.264, 9.814, 20.929], [6.019, 8.914, 17.732], [9.039, 3.726, 17.894], [0.181, 4.57, 17.015], [2.262, 8.347, 22.32], [4.009, 7.057, 22.687], [3.864, 2.807, 17.968], [9.263, 3.098, 22.322], [9.285, 6.15, 16.941], [4.013, 5.682, 21.219], [7.515, 4.248, 22.75], [7.515, 7.056, 22.69], [4.014, 1.808, 22.696], [9.348, 7.289, 18.64], [2.262, 4.567, 20.931], [4.052, 0.42, 19.109], [3.618, 7.919, 17.536], [9.264, 4.562, 20.927], [5.763, 3.097, 22.323], [9.264, 8.347, 22.321], [7.542, 0.984, 18.958], [0.513, 7.056, 22.694], [4.014, 0.435, 21.224], [2.257, 7.093, 20.736], [4.013, 6.005, 19.127], [0.514, 1.807, 22.695], [2.629, 0.577, 16.889], [7.788, 10.079, 16.828], [4.269, 9.86, 17.194], [2.264, 1.845, 20.742], [3.247, 7.2, 14.431], [9.456, 1.827, 18.542], [2.263, 3.099, 22.324], [1.982, 5.766, 16.848], [8.524, 8.937, 18.356], [2.301, 1.649, 18.553], [5.764, 4.565, 20.932], [5.764, 7.09, 20.738], [5.669, 1.979, 18.627], [5.751, 6.101, 16.812], [0.538, 0.679, 19.157], [0.902, 2.921, 17.884], [7.514, 0.432, 21.222], [0.512, 5.684, 21.22], [0.69, 8.084, 17.951], [6.975, 3.519, 15.698], [7.513, 1.806, 22.692], [0.514, 0.435, 21.223], [7.402, 0.287, 14.845], [7.515, 5.682, 21.22], [9.266, 7.09, 20.738], [5.763, 8.348, 22.32], [2.264, 9.819, 20.932], [6.613, 8.241, 9.213], [3.904, 2.378, 15.655], [8.396, 9.405, 14.067], [0.28, 7.988, 15.719], [9.452, 3.09, 11.157], [1.719, 9.333, 14.652], [9.714, 7.362, 12.202], [5.652, 10.377, 14.157], [0.424, 1.68, 12.809], [1.929, 6.307, 13.152], [7.462, 6.214, 18.956], [3.934, 4.436, 15.138], [1.283, 0.602, 15.475], [3.02, 2.604, 12.622]]}, "notes_on_the_results": {"known_limit": "Where our DFT code holds a lanthanide's 4f shell in the core, it uses pslibrary's PAW files with an added f projector. That projector was set by agreement with VASP, so a repeat in VASP isn't wholly independent. "}, "run_times": ["melt and quench of 2 cells with the learned potential PET-MAD, 64 runs (158 atoms): 2,567 to 4,824 s each on 4 vCPUs (AMD EPYC, Intel Xeon).", "r²SCAN relaxation in our DFT code, 128 runs (158 atoms): 110 to 700 s each on 16 vCPUs (AMD EPYC, Intel Xeon).", "HSE06 single point in our DFT code, 4 runs (158 atoms): 462 to 659 s each on 16 vCPUs (AMD EPYC)."]}